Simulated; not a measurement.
{"formula": "K2MgBr2Cl2", "space_group": "I4/mmm", "property": "spin–orbit splittings at the band edges", "method": {"name": "r²SCAN with spin–orbit coupling", "program": "dft", "known_error": "In our tests on 11 semiconductors with no atom heavier than tellurium, r²SCAN's split-off energies were typically 5% under the measured ones (in Carrier and Wei, arXiv:cond-mat/0403409), while its gaps are usually too narrow, and its spin splittings have had only one test against measurement (Sakano et al., arXiv:1205.3005)."}, "notes": ["The bands, and so the gap, were made self-consistent with spin–orbit coupling, with no atom moved.", "The crystal has an inversion, which with time reversal keeps every level twofold, so no band's spins are split.", "The remaining notes are on the crystal's structure and ground state.", "The gap of a halide in r²SCAN+rVV10 is typically 25 to 35% too narrow, by our tests."], "values": {"r²SCAN_gap_without_the_coupling_eV": 5.27, "r²SCAN_gap_with_the_coupling_eV": 5.21, "valence_top_at": "Γ", "conduction_bottom_at": "Γ", "valence_spin_splitting_meV": 0, "valence_spin_splitting_coefficient_α_eV_Å": 0, "conduction_spin_splitting_meV": 0, "conduction_spin_splitting_coefficient_α_eV_Å": 0}, "structure": {"cell": {"a": 4.912, "c": 16.353}, "sites": [["K", "4e", 0, 0, 0.3621], ["Mg", "2a", 0, 0, 0], ["Br", "4e", 0, 0, 0.1637], ["Cl", "4c", 0, 0.5, 0]], "relaxed_in": "r²SCAN+rVV10", "starting_structure": "a calculated one, made by putting other elements into a structure from the Materials Project or the Crystallography Open Database and relaxing it with the learned potential PET-OMat"}, "ground_state": {"method": "r²SCAN+rVV10", "program": "dft", "energy_above_hull_meV_per_atom": 0, "magnetic_order": "none"}, "notes_on_the_results": {"notes": ["Without the coupling, neither edge is a threefold level that lies clear of the other bands, so no split-off energy is given."]}, "run_times": {"this_property": ["r²SCAN single point, 2 runs (7 atoms): 4 s (75 k-points) and 8 s (243 k-points) on 4 vCPUs (AMD EPYC).", "r²SCAN single point with band energies, 3 runs (7 atoms, 75 k-points): from 4 s (bands at 11 k-points) to 14 s (bands at 39 k-points) on 4 vCPUs (AMD EPYC), summing to 27 s.", "r²SCAN+SOC single point with band energies (7 atoms, 75 k-points, with a search for the band edges over many further k-points): 6 s on 16 vCPUs (AMD EPYC).", "Together these used 4.2 vCPU-minutes."]}}